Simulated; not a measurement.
{"material": "amorphous Ga₁₆Se₈₄", "family": "infrared chalcogenide glasses", "design": {"base": "Se", "second": "Ga", "second_percent": 16, "third": null, "third_percent": 0, "fourth": null, "fourth_percent": 0}, "nominal_atomic_percent": {"Ga": 16.0, "Se": 84.0}, "method": "One cell of this glass. A learned potential (a NEP) made a melt of about 100 atoms at 1400 K. The DFT code then cooled it on r²SCAN+rVV10's own forces, from 1200 to 300 K at 14 K/ps under 0.3 GPa, at Γ, with large-core PAW datasets, a cutoff of 300 eV, a smearing of 0.15 eV, steps of 10 fs and a loose convergence of the electrons. It then relaxed the atoms and the volume at 0 K, with its usual datasets. One cell's values scatter about the glass's. The load was chosen to bring six trial glasses near their measured densities when a learned potential cooled them. So fast a quench leaves more disorder than a real glass has, and the composition may really crystallise or unmix. The DFT code calculated the cells in r²SCAN+rVV10 at Γ, without spin. A cell counts as relaxed if no force is over 0.15 eV/Å. A learned potential proposes how the ions follow a strain or a field, and directions in which it slides are pinned. That can leave one cell's modulus a fifth too high. The moduli are Voigt's averages, an upper bound. Neighbours are counted within 0.4 Å of the sum of their covalent radii but not across four-membered rings, and their means are over the atoms. The mean bond length averages each kind of bond's median. The formation energy is from the elements' crystals, in the same build and at the same cutoff but on their own k-meshes, with no correction. The electrons' responses are plain r²SCAN's. ε∞ and the Born charges are by perturbation theory, on a shifted 2×2×2 mesh. The spectrum is the DFT code's, of independent electrons on a 2×2×2 mesh, with the empty bands raised by HSE06's shift. Tauc's line is fitted where α is 100,000 to 400,000 per cm. The index is at 1550 nm, from that spectrum alone. The index leaves out the defects' absorption, below the Tauc gap or under 0.25 eV in r²SCAN. From that cut up to the foot of the range of Tauc's fit, or to 0.2 eV above the cut if that is higher, ε₂ is capped by a curve of Tauc's form, (1 − cut/E)², which is scaled to meet the spectrum there, so that ε₂ falls to zero with no step. That shape is a choice. The cut, and the share of ε₂ that the cap keeps, are the whole glass's. A nearly gapless cell's index can be a fifth from the others'. The gap between a cell's HSE06 levels is left out where its gap at Γ in r²SCAN+rVV10 is under 0.25 eV, as such a cell may have a lower state with spin.", "check_against_measurements": "None of these values has been checked against measurements.", "atoms_in_the_cell": {"Ga": 16, "Se": 84}, "density_g_per_cm3": 4.306, "youngs_modulus_gpa": null, "mean_coordination": 2.46, "mean_bond_length_angstrom": 2.389, "formation_energy_ev_per_atom": -0.172, "refractive_index": 2.592, "tauc_gap_ev": 1.571, "bulk_modulus_gpa": null, "shear_modulus_gpa": null, "hse06_gap_between_levels_at_gamma_ev": null, "failures": ["It gave no response to a field. Its gap in r²SCAN is under 0.25 eV, at Γ or on a 2×2×2 mesh, which is too narrow for a response to a field."], "structure_relaxed_by_dft": {"cubic_cell_side_angstrom": 14.404, "positions_angstrom": {"Ga": [[2.222, 14.044, 1.407], [11.286, 10.355, 8.663], [1.009, 3.265, 1.033], [6.55, 6.19, 3.473], [3.939, 2.316, 13.53], [6.488, 3.21, 11.142], [4.188, 1.751, 9.434], [2.103, 11.596, 7.743], [1.528, 14.292, 5.033], [2.529, 8.105, 5.934], [13.724, 9.182, 5.998], [13.114, 12.505, 6.813], [4.171, 4.719, 1.259], [4.506, 14.288, 6.312], [5.862, 6.773, 6.496], [7.035, 3.859, 8.205]], "Se": [[11.166, 13.275, 2.188], [9.053, 12.478, 11.57], [2.466, 11.791, 12.347], [9.238, 5.963, 6.427], [9.977, 2.229, 12.716], [5.094, 8.12, 10.899], [5.404, 10.75, 0.083], [10.01, 4.357, 3.921], [6.701, 12.145, 11.457], [6.464, 14.005, 4.709], [3.845, 7.146, 7.631], [5.126, 1.245, 11.75], [1.401, 9.137, 2.888], [13.793, 11.532, 0.173], [3.127, 1.634, 5.435], [13.09, 1.962, 4.964], [5.519, 2.605, 0.941], [12.237, 8.811, 1.224], [1.009, 4.891, 13.618], [7.437, 11.982, 5.223], [1.844, 1.291, 14.073], [0.375, 6.297, 8.592], [3.363, 4.739, 13.264], [12.99, 10.295, 10.363], [9.07, 8.065, 2.081], [12.098, 2.967, 12.27], [10.39, 7.64, 0.209], [3.173, 7.991, 12.293], [13.222, 2.526, 1.575], [5.417, 10.13, 7.748], [1.209, 7.219, 1.324], [9.122, 9.62, 9.551], [8.299, 4.904, 2.411], [0.23, 12.644, 8.721], [8.381, 2.747, 9.782], [3.501, 8.918, 3.922], [3.967, 11.213, 9.206], [5.89, 12.867, 13.518], [5.556, 0.153, 8.375], [6.769, 8.191, 4.811], [9.35, 1.007, 4.543], [5.377, 4.707, 5.144], [9.823, 10.923, 13.021], [11.744, 3.113, 6.438], [12.964, 13.699, 14.256], [1.273, 3.322, 10.704], [13.886, 4.508, 9.786], [9.919, 8.112, 5.942], [4.917, 4.104, 9.408], [8.743, 10.433, 2.09], [7.983, 6.21, 12.205], [12.186, 13.678, 12.002], [14.373, 5.352, 6.435], [6.774, 4.432, 13.168], [9.6, 1.877, 0.642], [6.73, 8.152, 12.585], [7.57, 6.319, 8.184], [1.172, 9.336, 7.553], [2.376, 4.242, 2.716], [10.92, 12.464, 7.722], [9.861, 1.589, 6.743], [2.987, 12.412, 5.636], [14.053, 0.395, 6.573], [5.376, 6.694, 1.485], [7.12, 3.257, 5.878], [4.416, 13.652, 2.207], [10.389, 13.324, 4.466], [1.844, 1.529, 9.266], [9.269, 13.992, 0.984], [1.752, 9.693, 11.589], [7.39, 11.489, 7.514], [13.397, 11.187, 4.824], [14.168, 8.429, 14.344], [0.351, 7.169, 4.883], [11.881, 8.301, 7.376], [13.348, 1.079, 11.257], [9.855, 8.816, 11.6], [11.89, 5.547, 3.125], [6.423, 10.661, 2.182], [0.425, 14.168, 2.925], [12.173, 4.562, 1.016], [12.17, 8.299, 11.264], [4.291, 1.521, 2.882], [1.77, 11.707, 0.225]]}}, "notes_on_the_results": {"why_null": "Values of hse06_gap_between_levels_at_gamma_ev that aren't known to be sound are left out. Values of youngs_modulus_gpa, bulk_modulus_gpa and shear_modulus_gpa that aren't known to be sound are left out."}, "run_times": ["melt and quench on a learned NEP in LAMMPS, and an anneal on PET-MAD-S 1.6, of which only 4 hot melts are used here, 6 runs (100 atoms): 830 to 1,486 s each on 4 vCPUs (AMD EPYC).", "r²SCAN+rVV10 dynamics in the DFT code, for one of a quench's four stages, 16 runs (100 atoms): 182 to 244 s each on one H100.", "r²SCAN+rVV10 relaxation, 4 runs (100 atoms): 101 to 366 s each on 8 vCPUs (AMD EPYC).", "r²SCAN optical spectrum and HSE06 levels in the DFT code, 4 runs (100 atoms): 114 to 312 s each on 16 vCPUs (AMD EPYC, Intel Xeon).", "r²SCAN+rVV10 elastic constants in the DFT code, with the ions' moves proposed by the learned potential PET-MAD-S 1.6, 4 runs (100 atoms): 189 to 558 s each on 16 vCPUs (AMD EPYC, Intel Xeon).", "r²SCAN response to a field in the DFT code, 2 runs (100 atoms): 23 s each on one H100.", "r²SCAN+rVV10 force constants in the DFT code, along moves proposed by the learned potential PET-MAD-S 1.6, 2 runs (100 atoms): 153 to 173 s each on 16 vCPUs (AMD EPYC)."]}